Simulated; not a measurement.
{"formula": "TaVO4", "space_group": "C2/m", "property": "lattice thermal conductivity", "of": {"temperature_K": 300}, "method": {"name": "the phonons' Boltzmann equation with three-phonon, four-phonon and isotope scattering but none by spins, and wave-like tunnelling between branches, on forces from r²SCAN+U", "program": "The DFT code, phono3py 4.13 and FourPhonon 1.3, with our own scripts for the force constants", "known_error": "In our test of r²SCAN near 300 K on 44 crystals that are bonded in three dimensions, it lay typically 13% above single crystals' measured values and 50% above polycrystals', and one in ten was off by a factor of 2. None of those was a metal or a magnet, or held hydrogen."}, "notes": ["Ta and V are ordered here on sites with like surroundings, over which a real sample may mix them at random. The conductivity is the ordered model's. Scattering by disorder is left out, so the disordered alloy's may be several times lower, above all where it mixes unlike masses.", "The conductivity is a mean over directions, for the perfect lattice as it is at 0 K, whether or not that survives to this temperature.", "The force constants were fitted to the forces in 58 randomly displaced supercells, with Born charges found by perturbation theory with PBEsol+U, on the crystal as relaxed in that, with a U of 2.4 eV on V.", "The strongest bonds set the cubic forces' share, which says little of a loosely held atom.", "The carriers' medians are weighted by the heat that each mode carries, and that of the free path needn't be the product of the other two. These medians follow whichever modes still carry the heat, so more scattering can raise them.", "Branches are counted from the lowest at each wavevector.", "The phonons' mesh has 910 wavevectors, and a listed mode's share of the heat is that of all its equivalent wavevectors together. The modes nearest Γ also stand for the longer waves that the mesh misses, so their shares, and those of the lowest frequencies, depend on the mesh.", "Tunnelling between branches is in the conductivity, and is left out of the shares of the heat and of the medians.", "The grains' walls are taken to scatter every phonon. The values by axis within one grain have the bulk crystal's tunnelling.", "The heat capacity and the diffusivity too are the vibrations' alone.", "Wavevectors q are in the reciprocal axes of the conventional cell.", "The values leave out spin–orbit coupling.", "The remaining notes are on the crystal's structure and ground state.", "In our tests on oxides, the gap in r²SCAN with a U missed measured ones by 0.5 eV on average, and was about as often too wide as too narrow.", "r²SCAN+U can choose the wrong magnetic order, or give one to a crystal that really has none."], "caution": "The crystal's structure or ground state is in some doubt; see the notes after the results.", "structure": {"cell": {"a": 12.602, "b": 3.835, "c": 6.67, "beta": 107.69}, "sites": [["Ta", "4i", 0.1034, 0, 0.224], ["V", "4i", 0.1994, 0, 0.8089], ["O", "4i", 0.0541, 0, 0.8663], ["O", "4i", 0.1397, 0, 0.5094], ["O", "4i", 0.255, 0, 0.1427], ["O", "4i", 0.3657, 0, 0.7973]], "relaxed_in": "r²SCAN+U (U = 1 eV on V)", "starting_structure": "a calculated one from the Alexandria database"}, "values": {"conductivity_W_per_m_K": 15, "conductivity_by_axis_W_per_m_K": {"a": 13, "b": 20, "c": 10}, "isotopically_pure_conductivity_W_per_m_K": 15, "conductivity_in_100_nm_grains_W_per_m_K": 8.1, "conductivity_by_axis_within_one_100_nm_grain_W_per_m_K": {"a": 6.1, "b": 13, "c": 5.8}, "frequency_below_which_heat_is_carried_in_100_nm_grains_cm-1": {"50%": 94, "90%": 302}, "percent_of_heat_by_the_lowest_three_branches_in_100_nm_grains": 62, "lattice_thermal_diffusivity_mm2_per_s": 6.0, "isochoric_heat_capacity_MJ_per_m3_K": 2.41, "heat_carriers": {"median_free_path_nm": 66, "median_speed_km_per_s": 3.0, "median_lifetime_ps": 18, "percent_of_heat_capacity_that_carries_half_the_heat": 1.3}, "frequency_below_which_heat_is_carried_cm-1": {"50%": 67, "90%": 218}, "percent_of_heat_by_frequency_cm-1": {"0 to 50": 34, "50 to 100": 40, "100 to 150": 11, "150 to 200": 4, "200 to 250": 2, "250 to 300": 3, "300 to 350": 2, "over 350": 4}, "percent_of_heat_by_branch": {"1": 36, "2": 25, "3": 15, "4": 6, "5": 2, "6": 2, "7 to 36": 14}, "modes_that_carry_the_most_heat": [{"branch": 1, "at": "q = (1/5, 0, 0)", "equivalent_wavevectors": 2, "frequency_cm-1": 16, "speed_km_per_s": 2.9, "lifetime_ps": 1000, "percent_of_heat": 5.0}, {"branch": 2, "at": "q = (0, 1/13, 0)", "equivalent_wavevectors": 2, "frequency_cm-1": 21, "speed_km_per_s": 3.2, "lifetime_ps": 380, "percent_of_heat": 3.1}, {"branch": 1, "at": "q = (0, 1/13, 0)", "equivalent_wavevectors": 2, "frequency_cm-1": 18, "speed_km_per_s": 2.8, "lifetime_ps": 270, "percent_of_heat": 1.6}, {"branch": 1, "at": "q = (0, 1/13, 1/7)", "equivalent_wavevectors": 4, "frequency_cm-1": 28, "speed_km_per_s": 2.9, "lifetime_ps": 140, "percent_of_heat": 1.6}, {"branch": 1, "at": "q = (1/5, 1/13, 0)", "equivalent_wavevectors": 4, "frequency_cm-1": 26, "speed_km_per_s": 3.7, "lifetime_ps": 90, "percent_of_heat": 1.5}, {"branch": 2, "at": "q = (1/5, 0, 0)", "equivalent_wavevectors": 2, "frequency_cm-1": 18, "speed_km_per_s": 4.3, "lifetime_ps": 130, "percent_of_heat": 1.5}, {"branch": 3, "at": "q = (1/5, 0, 0)", "equivalent_wavevectors": 2, "frequency_cm-1": 36, "speed_km_per_s": 6.3, "lifetime_ps": 56, "percent_of_heat": 1.3}, {"branch": 3, "at": "q = (1/5, 1/13, 0)", "equivalent_wavevectors": 4, "frequency_cm-1": 58, "speed_km_per_s": 6.6, "lifetime_ps": 22, "percent_of_heat": 1.2}], "heat_capacity_weighted_anharmonic_linewidth_percent_of_frequency": 1.3, "cubic_forces_at_classical_thermal_displacements_percent_of_harmonic": 15, "four_phonon_percent_of_heat_carrying_phonons_scattering": 4, "tunnelling_percent_of_conductivity": 2}, "ground_state": {"method": "r²SCAN+U", "program": "dft", "energy_above_hull_meV_per_atom": 19, "magnetic_order": "antiferromagnetic", "kind_of_order_is_decided_in_this_method": false}, "notes_on_the_results": {"notes": ["The forces are those of the antiferromagnetic state that was calculated, at 0 K. Its spins or orbitals then have less symmetry than the crystal, so the fit averages the force constants over their domains, and misses the harmonic forces by 1.5%. Heat that the spins carry is left out, and so is their scattering of phonons. That scattering would lower the lattice's part, above all where the spins are disordered. In our test at 300 K, MnF₂, MnO and MnTe, and NiO and Fe₂O₃ with a U, came out at 0.7 to 1.4 times their measured conductivities, but Cr₂O₃ at 3.4 times.", "The conductivity would be 4% higher without four-phonon scattering, and unchanged in the relaxation-time approximation.", "Our own correction for the longest sound waves, which phono3py's mesh samples poorly, gives 11% of the conductivity.", "Tunnelling isn't calculated again for the mean values without four-phonon scattering, with one isotope of each element and in grains, but is held at 0.32 W/(m K).", "By the fitted force constants, the lowest optical mode at Γ is 82 cm⁻¹, moving the atoms mostly along b, with 92% of its kinetic energy on Ta; and the lowest mode of the waves that double the cell, at q = (0, 0, 1/2), is 50 cm⁻¹, moving the atoms mostly along b, with 72% of its kinetic energy on Ta, 16% on O and 12% on V.", "A separate calculation of its harmonic spectrum, by frozen waves, found no imaginary mode at its own wavevectors.", "The remaining notes are on the crystal's structure and ground state.", "The crystal lies 19 meV per atom above another structure of this formula, one from the Materials Project in space group I4_1md."]}, "run_times": {"this_property": ["Drawing of randomly displaced supercells: 2 s on 4 vCPUs (AMD EPYC).", "r²SCAN+U single point, 62 runs (spin-polarised): from 47 s (96 atoms, 4 k-points) to 7.8 min (120 atoms, 9 k-points) on 16 vCPUs, summing to 2.5 h.", "PBEsol+U single point, 3 runs (24 atoms, spin-polarised): from 7 s (36 k-points) to 20 s (144 k-points) on 16 vCPUs (AMD EPYC), summing to 35 s.", "PBEsol+U single point, 2 runs (24 atoms, 18 k-points, spin-polarised, light settings): 9 s each on 4 vCPUs (AMD EPYC).", "PBEsol+U search for the lowest filling of the orbitals, 2 runs (24 atoms, 12 k-points, spin-polarised, light settings): 7 to 63 s each on 4 vCPUs (AMD EPYC).", "PBEsol+U relaxation (24 atoms, 36 k-points, spin-polarised, 6 steps): 16 s on 16 vCPUs (AMD EPYC).", "PBEsol+U single point with band energies, 2 runs (24 atoms, 144 k-points, spin-polarised): 34 s (bands at 37 k-points) and 57 s (bands at 102 k-points) on 16 vCPUs (AMD EPYC).", "PBEsol+U DFPT permittivity and Born charges with their ground state (24 atoms, 48 k-points, 4×4×4 k-mesh for the field's response in a reduced basis, spin-polarised): 4.2 min on 16 vCPUs (AMD EPYC).", "phono3py and FourPhonon, phonon Boltzmann transport with three-phonon scattering and randomly sampled four-phonon processes, after a fit of force constants to given forces (12 atoms, 910 three-phonon q-points): 8.3 min on 16 vCPUs (AMD EPYC).", "Together these used 44 vCPU-hours."]}}